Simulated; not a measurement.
{"formula": "MgZnSe2", "space_group": "P-4m2", "property": "relaxed structure and formation energy", "method": {"name": "r²SCAN+rVV10", "program": "dft", "known_error": "On compounds with a large volume per atom in our tests, it missed measured formation enthalpies by 0.06 eV per atom and volumes by 1.7% on average. Its competing phases and elements may have used one too. Put on one zero, their energies agreed within 0.13 meV per atom in nine of ten, but about one magnetic run in fifty ended in another state."}, "notes": ["A learned potential took the relaxation's first steps, and DFT finished it. No distortion of lower symmetry was looked for, except any that an order of spins or orbitals brings, so the crystal may be unstable against one.", "The hull is built from a list of measured and predicted phases of these elements, in the same method. Most of those were relaxed by a learned potential and then loosely by DFT, which in a few left the potential's cell as it was.", "The formation energy is relative to hcp Mg, hcp Zn and trigonal Se.", "The gap in r²SCAN+rVV10 is typically 20 to 30% too narrow, by our tests."], "structure": {"cell": {"a": 4.08, "c": 5.817}, "sites": [["Mg", "1a", 0, 0, 0], ["Zn", "1c", 0.5, 0.5, 0.5], ["Se", "2g", 0, 0.5, 0.2629]], "relaxed_in": "r²SCAN+rVV10", "before_relaxation": {"source": "an ordered model of a disordered alloy, made by putting other elements into a structure from the Materials Project or the Crystallography Open Database and relaxing it with the learned potential PET-OMat", "space_group": "P-4m2", "cell": {"a": 4.15, "c": 5.875}, "sites": [["Mg", "1a", 0, 0, 0], ["Zn", "1c", 0.5, 0.5, 0.5], ["Se", "2g", 0, 0.5, 0.2621]]}}, "values": {"formation_energy_eV_per_atom": -1.121, "energy_above_hull_meV_per_atom": 30, "cohesive_energy_eV_per_atom": 3.35, "band_gap_eV": 2.43, "gap_is_direct": true, "least_direct_gap_eV": 2.43, "density_g_per_cm3": 4.25, "volume_Å3_per_atom": 24.2, "magnetic_order": "none", "dimensions_of_bonding": 3, "is_polar": false, "nearest_neighbours_Å": {"Zn–Se": 2.46, "Mg–Se": 2.55}, "neighbours": {"Mg": "4 Se at 2.55 Å [MgSe₄ tetrahedron]", "Zn": "4 Se at 2.46 Å [ZnSe₄ tetrahedron]", "Se": "2 Zn at 2.46 Å and 2 Mg at 2.55 Å"}, "lowest_mixture_of_other_formulas": [{"formula": "MgSe", "space_group": "Fm-3m", "share_of_atoms": 0.5, "formation_energy_eV_per_atom": -1.473, "structure_is_from": "the Materials Project"}, {"formula": "ZnSe", "space_group": "F-43m", "share_of_atoms": 0.5, "formation_energy_eV_per_atom": -0.828, "structure_is_from": "the Materials Project"}], "energy_above_that_mixture_meV_per_atom": 30}, "notes_on_the_results": {"notes": ["Through its 4 Se, Mg shares corners with 4 Mg (Mg–Se–Mg 106°) and 8 Zn. Through its 4 Se, Zn shares corners with 8 Mg and 4 Zn (Zn–Se–Zn 112°).", "Another structure of this formula, one from Alexandria in space group Pna2_1, lies 6 meV per atom below the crystal. That structure has a formation energy of −1.127 eV per atom and 24.2 Å³ per atom, and is listed with 16 atoms in its primitive cell. On its own mesh of k-points, that structure's gap is 2.6 eV in r²SCAN+rVV10.", "No moments survive from a start with parallel spins.", "The band gap is direct, at Γ."]}, "run_times": {"relaxation_and_ground_state": ["The learned potential PET-MAD, first guess at the structure, which DFT may not use (4 atoms): 12 s on 4 vCPUs (Intel Xeon).", "r²SCAN+rVV10 single point, 2 runs (4 atoms): 6 s (392 k-points) and 11 s (96 k-points, spin-polarised) on 4 vCPUs.", "r²SCAN+rVV10 relaxation (4 atoms, 96 k-points, 5 steps): 5 s on 4 vCPUs (Intel Xeon 6975P-C).", "r²SCAN+rVV10 single point with band energies, 2 runs (4 atoms, 96 k-points): 6 s (bands at 78 k-points) and 7 s (bands at 3 k-points) on 4 vCPUs.", "Together these used 3.1 vCPU-minutes."]}}